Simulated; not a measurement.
{"formula": "CaY2Ag6", "space_group": "P6/mmm", "property": "electric field gradients and quadrupole couplings", "method": {"name": "r²SCAN", "program": "dft", "known_error": "In our tests on 74 crystals, 83 quadrupole couplings of various elements lay typically 10% from the measured ones, and within 25% four times in five, though small ones can be far off."}, "notes": ["The gradients are for atoms at rest. Vzz is the tensor's principal value of largest size. A coupling is the size of eQVzz/h, for the isotope's tabulated quadrupole moment Q (Stone, IAEA, INDC(NDS)-0833, 2021)."], "caution": "Some of these results are doubtful; see the notes after them.", "values": {"sites": {"Ca": {"Vzz_1e21_V_per_m2": 0.94, "asymmetry": 0.0, "Vzz_axis": "along c (towards a neighbouring Ca)", "isotope": "43Ca", "quadrupole_coupling_size_MHz": 0.932, "highest_NQR_line_MHz": 0.2}, "Y": {"Vzz_1e21_V_per_m2": -1.99, "asymmetry": 0.0}, "Ag": {"Vzz_1e21_V_per_m2": 9.99, "asymmetry": 0.63}}}, "structure": {"cell": {"a": 8.163, "c": 3.494}, "sites": [["Ca", "1a", 0, 0, 0], ["Y", "2c", "1/3", "2/3", 0], ["Ag", "6k", 0.3344, 0, 0.5]], "relaxed_in": "r²SCAN", "starting_structure": "a guess, made by putting other elements into a known structure and scaling its cell"}, "ground_state": {"method": "r²SCAN", "program": "dft", "energy_above_hull_meV_per_atom": 56, "magnetic_order": "none"}, "notes_on_the_results": {"notes": ["At Y and Ag, a coarser mesh of k-points may change the gradient by up to a quarter, or by 0.04 × 10²¹ V/m² where it is small."]}, "run_times": {"this_property": ["r²SCAN single point with electric field gradients (9 atoms, 2,300 k-points): 12 s on 16 vCPUs (AMD EPYC).", "r²SCAN single point with electric field gradients (9 atoms, 1,152 k-points): 18 s on 4 vCPUs (AMD EPYC).", "Together these used 4.4 vCPU-minutes."]}}